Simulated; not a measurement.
{"formula": "HfGeS", "space_group": "I4/mmm", "property": "Bader charges", "method": {"name": "r²SCAN, with Bader's analysis of the density", "program": "our DFT code", "known_error": "In our tests on over 100 crystals, our DFT code's and VASP's mean charges of an element differed by 0.01 e in the median, and by about 0.3 e at most, in perchlorates, where our DFT code's match a calculation with all the electrons."}, "notes": ["A Bader charge is not an oxidation state: in a salt it's usually smaller, and in an alloy it also counts how the atoms share the space.", "Our own script averages the atoms' charges, and gives any maximum of the density on a bond between two like atoms of a non-metal or metalloid to those atoms.", "Electrons between the atoms, as in an electride, count as an atom's unless the density has a maximum there.", "The values leave out spin–orbit coupling."], "caution": "The crystal's structure or ground state is in some doubt; see the notes after the results.", "values": {"mean_charges_e": {"Hf": 1.91, "Ge": -0.65, "S": -1.25}, "mean_basin_volumes_Å3": {"Hf": 13.0, "Ge": 18.4, "S": 20.8}}, "structure": {"cell": {"a": 3.625, "c": 15.905}, "sites": [["Hf", "4e", 0, 0, 0.1383], ["Ge", "4c", 0, 0.5, 0], ["S", "4e", 0, 0, 0.309]], "relaxed_in": "r²SCAN", "starting_structure": "a calculated one from the Alexandria database"}, "ground_state": {"method": "r²SCAN", "program": "our DFT code", "energy_above_hull_meV_per_atom": 80, "magnetic_order": "none"}, "notes_on_the_results": {"notes": ["The remaining notes are on the crystal's structure and ground state.", "The crystal lies 80 meV per atom above another structure of this formula, a measured one (COD 1538439) in space group P4/nmm."]}, "run_times": {"this_property": ["Our DFT code, r²SCAN single point with Bader charges (6 atoms, 800 k-points): 24 s on 4 vCPUs (Intel Xeon)."]}}